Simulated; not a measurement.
{"title": "A matched pair for the selective deposition of W: WCl₅, with SiMe₃(NMe₂) as the inhibitor, on TiN(100) and on SiO₂", "precursor": "WCl₅ [tungsten pentachloride]", "inhibitor": "SiMe₃(NMe₂) [(dimethylamino)trimethylsilane]", "co-reactant": "H₂ [hydrogen]", "series": ["Selective deposition: each precursor, after SiMe₃(NMe₂) [(dimethylamino)trimethylsilane], on two surfaces. The first is bare TiN(100), and the second is amorphous SiO₂ with 4.1 OH per nm²", "Selective deposition: WCl₅ [tungsten pentachloride], after each inhibitor, on two surfaces. The first is bare TiN(100), and the second is amorphous SiO₂ with 4.1 OH per nm²"], "method": "Plane-wave PAW DFT, on periodic slabs. Learned potentials quenched any glass and proposed the poses and paths, and r²SCAN+rVV10 refined the lowest, so it gives the structures, bond lengths and charges. The other functionals' energies are single points on those structures, with hybrids only where the slab has a gap. A lower pose or path may exist, and only a few sorts of first reaction were searched. On a layer those were up to three sorts at what is left of the surface, and one attack on the inhibitor.", "known_errors": "Such calculations failed our test of whether they predict a measured selectivity. A kinetic rule, which we fixed beforehand, turned their energies into a call of growth on one surface, on the other, or with no selectivity. It was right for 22 of 50 published cases (44%), where always saying “no selectivity” is right for 25. Of the 25 selective cases it got 6 and had 3 backwards, and it called 9 of the other 25 selective. Where all the functionals agreed it was right for 19 of 38. On 24 further cases it got 11, as does that same guess. This tests the slabs, the energies and that rule together, and says nothing of any one energy's accuracy. The simpler comparisons of rates that are given here weren't tested themselves, and neither they nor the methods' agreement should be read as a forecast of whether or where a film grows. Each surface is one small, ideal patch, which is taken to stay as it is. A rate is that of the most reactive site that was found, however scarce, so a face with few such sites can seem as reactive as one with many. Steps, grain boundaries, dirt, later reactions, the precursor's decomposition in the gas and the growth of nuclei are left out, so a ratio of first steps' rates isn't a film's selectivity. This method's transition states missed our check against measurements: r²SCAN+rVV10 put 18 of 19, mostly of small molecules on silicon and metals, lower against the gas than experiments do, and was off by 0.38 eV on average (76% of their mean size, or 3.7 decades in a rate at 250 °C), and rev-vdW-DF2 by 0.30 eV (59%). A second check judged r²SCAN+rVV10's mean errors by pass marks that we fixed beforehand. Its measurements are mostly of small molecules, and its desorptions mostly of weakly bound ones, near 200 K. The 55 free-energy barriers to desorption from metals were 22% off, mostly too high, which passes, but is no better than guessing one value for all (rev-vdW-DF2 was 30% off, mostly too low, and misses). Without Au and Ag r²SCAN+rVV10's error is 32%, which would miss. The 31 on bare oxides and graphite were 18% off, which passes (rev-vdW-DF2 was 29% off, and misses). The 20 prefactors of desorption were 1.5 decades off, mostly too high, which only just passes, but is no better than guessing one value for all. The 16 free-energy barriers to a first reaction on metals were 26% off, mostly too low, which misses (rev-vdW-DF2 was 26% off, mostly too low, and misses). The 14 free-energy barriers to a layer's decomposition on metals were 51% off, mostly too high, which misses, and is no better than guessing one value for all (rev-vdW-DF2 was 50% off, and misses). The worst was four times too high, in a perfect layer that left its fragments no free site, and 3 more layers gave no value. The 10 chances that a precursor reacts at a collision were 4.2 decades off, too high in 8, which misses, and is no better than guessing one value for all (rev-vdW-DF2 was 4.0 decades off, too high in 8, and misses). About half of those references are our estimates from the dose that saturates a face, whereas the calculation is for its best site. The 12 chances that H₂ or CH₄ reacts at a collision with a metal were 1.6 decades off, too high in 12, which passes (rev-vdW-DF2 was 1.0 decades off, too high in 10, and passes). The 43 full layers' densities were 27% off, which misses. On metals the outcome was right for 42 of 43 molecules that react on heating, and 18 of 27 that leave whole, which misses. Another 5 of its slowest cases hadn't ended. No rate was checked for a precursor of Mo, Ru or Hf, on a native oxide, or for any precursor on a layer. The SiO₂ slab isn't in its lowest form. The values here count from the slab as it was prepared, unless they say otherwise.", "definitions": "Energies are electronic ones, in eV, with no zero-point term. A binding energy, a top and a reaction energy count from the surface and the molecule apart, and are negative where they lie lower. A reaction's top is its highest saddle, or what stands in for one, and its products may lie higher still. Its barrier is that top above the whole molecule's bound state, as it's given. No barrier was searched between that state and the gas or a path's start, so the desorption barrier is taken as the binding's size. A reaction's values are those of the site where its path was followed, and its product may lie lower at another. A table of the fastest reaction's rates takes each method's own fastest at each temperature. But on a layer each reaction's way in from the gas was followed too, and gives the top where it's the harder step. A layer's loss counts from the intact layer, with any co-reactant apart. It's that of one of the better-held molecules, so a weaker one may go sooner, and the last ones later. A method that has no value for it is given r²SCAN+rVV10's in the fates. Those and the uptakes are a freshly dosed layer's, before any co-reactant. A star marks what is bound to the surface, and ·H a molecule or ligand that has taken up a hydrogen.", "rates": {"about": "Rates are by transition-state theory, from each named method's energies on r²SCAN+rVV10's structures, with a value for each temperature. The spread is the range of the methods' logarithms. rev-vdW-DF2 and optB88-vdW are close kin, so their agreement shows little. Gases are ideal, with their translation, rigid rotation, symmetry number and spin. Calculated vibrations are r²SCAN+rVV10's harmonic ones, of the whole molecule and of the surface's light atoms that it engages. A small imaginary one counts as real, and any under 50 cm⁻¹ is raised to that. Vibrations from the clean face are r²SCAN+rVV10's harmonic ones for the same sort of state without the inhibitor, so they leave out any entropy that crowding takes. Estimated vibrations come from a rule of ours, which turns a gas's rigid motions into soft vibrations and is fitted to calculated ones, so their prefactors are only typical ones. On 919 calculated states, most of them outside that fit, it misses the free energy's thermal part by 12% on average (about 13-fold in a rate at 280 °C), and by far more with bulky ligands, so it's shifted to match a like calculated state where there is one. Every site is taken to cover 0.2 nm², to match the calculated one, to ignore its neighbours and to trap each molecule that strikes it while it's empty. Desorption follows from that by detailed balance. “At once” marks a constant over kT/h, about 10¹³ s⁻¹, where this theory fails and no spread is given. A reaction's rate is how fast an unreacted site is converted for good, if that were its only reaction. A product can fall back until its by-product leaves, or until a further step uses it up, which is assumed to take a second. Only the time that a site spends unreacted is counted, so a rate can exceed that step's. A layer's group that leaves as a molecule counts as lost only once it's in the gas. An H atom that splits off an arriving molecule on a metal is assumed not to return. The rate includes the wait for a molecule, so it can't exceed the collisions, and methods that all reach that limit may still differ on the barrier. Tunnelling, other conformers and a weakly bound molecule's free gliding are left out, so the spread isn't the whole error. These are single steps on an ideal face, and not rates of growth.", "celsius": [250, 400, 550], "pressures_Pa": {"precursor": 10, "inhibitor": 100, "co-reactant": 100}}, "surfaces": {"TiN(100)": {"is": "bare TiN(100)", "work_function_eV": {"r²SCAN+rVV10": 2.79}}, "SiO₂": {"is": "amorphous SiO₂ with 4.1 OH per nm²", "note": "This is one patch of 1.5 nm² of one glass, whose sites differ from each other and from other patches'. It has strained small rings, and hollows about 5 Å deep.", "slab's_band_edges_from_the_vacuum_eV": {"r²SCAN+rVV10": {"highest_filled": -8.15, "lowest_empty": -1.93}, "HSE06-D3(BJ)": {"highest_filled": -9.09, "lowest_empty": -1.75}}}}, "precursor_on_the_clean_surfaces": {"TiN(100)": {"cell": "1.16 nm², 104 atoms before the gas, 3×3 k-points and 510 eV", "whole_molecule": {"held_by": "1 bond between its W and the face's N and 4 bonds between its Cl and the face's Ti", "shortest_distances_Å": {"its W to the face's N": 2.14, "its Cl to the face's Ti": 2.42}, "its_most_stretched_bond": "W–Cl, by 9%", "bader_charge_of_the_bound_molecule_e": -1.29, "binding_energy_eV": {"r²SCAN+rVV10": -5.82, "rev-vdW-DF2": -5.18, "optB88-vdW": -5.33, "spread": "0.64 eV (11%)"}, "vibrations": "calculated", "desorption": {"log10_prefactor_per_second_at_400_C": 19.2, "log10_rate_constant_per_second": {"r²SCAN+rVV10": [-35.5, -23.3, -15.6], "rev-vdW-DF2": [-29.3, -18.5, -11.6], "optB88-vdW": [-30.8, -19.7, -12.6], "spread": [6.2, 4.8, 4.0]}}}, "fastest_reaction_by_r²SCAN+rVV10_at_400_C": {"equation": "WCl₅ → WCl₄* + Cl*", "doubts": ["Some of these results are doubtful; see the notes after them."], "sort": "scission of its W–Cl bond", "lengths_at_its_top_Å": {"W–Cl, parting": 3.32}, "bader_charge_of_the_gas's_atoms_at_its_end_e": -1.61, "reaction_energy_eV": {"r²SCAN+rVV10": -5.9, "rev-vdW-DF2": -5.25, "optB88-vdW": -5.43, "spread": "0.65 eV (11%)"}, "vibrations": "calculated", "log10_prefactor_per_second_at_400_C": 12.8, "notes_on_the_results": {"doubts": ["By r²SCAN+rVV10 at 400 °C its product mostly falls back, so its rate rests on the assumed further step, and would be higher if that is quicker."]}}}, "SiO₂": {"whole_molecule": {"held_by": "1 bond between its W and the face's O and 3 hydrogen bonds between its Cl and the face's H", "shortest_distances_Å": {"its W to the face's O": 2.2, "its Cl to the face's H": 2.15}, "its_most_stretched_bond": "W–Cl, by 5%", "bader_charge_of_the_bound_molecule_e": -0.04, "binding_energy_eV": {"r²SCAN+rVV10": -1.17, "rev-vdW-DF2": -0.98, "optB88-vdW": -1.15, "HSE06-D3(BJ)": -1.2, "spread": "0.22 eV (19%)"}, "vibrations": "calculated", "desorption": {"log10_prefactor_per_second_at_400_C": 17.8, "log10_rate_constant_per_second": {"r²SCAN+rVV10": [7.5, 9.8, 11.3], "rev-vdW-DF2": [9.3, 11.2, 12.4], "optB88-vdW": [7.7, 10.0, 11.4], "HSE06-D3(BJ)": [7.2, 9.6, 11.0], "spread": [2.1, 1.6, 1.4]}}}, "fastest_reaction_by_r²SCAN+rVV10_at_400_C": {"equation": "O–H* + WCl₅ → O–WCl₄* + HCl", "doubts": ["Some of these results are doubtful; see the notes after them."], "sort": "exchange of its Cl with the face's O–H", "lengths_at_its_top_Å": {"O–H, parting": 2.39, "H–Cl, forming": 1.3, "W–O, forming": 1.86}, "reaction_energy_with_the_by_product_in_the_gas_eV": {"r²SCAN+rVV10": -0.64, "rev-vdW-DF2": -0.42, "optB88-vdW": -0.58, "HSE06-D3(BJ)": -0.64, "spread": "0.22 eV (34%)"}, "the_same_with_the_product_settled_to_a_lower_form_which_the_rates_do_not_use_eV": {"r²SCAN+rVV10": -0.91, "rev-vdW-DF2": -0.72, "optB88-vdW": -0.87, "HSE06-D3(BJ)": -0.96, "spread": "0.24 eV (26%)"}, "desorption_barrier_of_the_by_product_eV": "The products lie under 0.1 eV higher apart than where the path ended, which may be a strained state.", "vibrations": "calculated", "log10_prefactor_per_second_at_400_C": 13.7, "notes_on_the_results": {"doubts": ["Another proposed path, which might be lower, came to nothing in DFT.", "Its saddle is very loose, or another motion's."]}}, "other_reactions": [{"equation": "WCl₅ → WCl₄* + Cl*", "r²SCAN+rVV10": {"reaction_energy_eV": -1.25}}]}}, "inhibitor_on_the_clean_surfaces": {"TiN(100)": {"cell": "1.16 nm², 104 atoms before the gas, 3×3 k-points and 510 eV", "whole_molecule": {"held_by": "1 bond between its N and the face's Ti", "shortest_distances_Å": {"its N to the face's Ti": 2.53}, "its_most_stretched_bond": "Si–N, by 3%", "bader_charge_of_the_bound_molecule_e": -0.07, "binding_energy_eV": {"r²SCAN+rVV10": -1.21, "rev-vdW-DF2": -0.98, "optB88-vdW": -1.16, "spread": "0.23 eV (19%)"}, "vibrations": "calculated", "desorption": {"log10_prefactor_per_second_at_400_C": 19.1, "log10_rate_constant_per_second": {"r²SCAN+rVV10": [8.7, 11.0, 12.5], "rev-vdW-DF2": [10.9, 12.7, "at once"], "optB88-vdW": [9.2, 11.4, 12.8], "spread": [2.2, 1.7, null]}}}, "fastest_reaction_by_r²SCAN+rVV10_at_400_C": {"equation": "SiMe₃(NMe₂) → C₅H₁₄NSi* + H*, by C–H scission, on the face's metal atoms", "doubts": ["Some of these results are doubtful; see the notes after them."], "sort": "scission of one of its C–H bonds on the face's metal atoms", "lengths_at_its_top_Å": {"C–H, parting": 1.67}, "bader_charge_of_the_gas's_atoms_at_its_end_e": -1.1, "vibrations": "calculated", "log10_prefactor_per_second_at_400_C": 12.4, "notes_on_the_results": {"doubts": ["By r²SCAN+rVV10 at 400 °C its H could return within a second, so its rate holds only if that H is carried off."]}}, "other_reactions": [{"equation": "SiMe₃(NMe₂) → C₅H₁₄NSi* + H*, by C–H scission, with the H going to the face's N", "notes_on_the_results": {"doubts": ["At 400 °C its product mostly falls back."]}}, {"equation": "SiMe₃(NMe₂) → SiMe₃* + NMe₂*", "notes_on_the_results": {"doubts": ["At 400 °C its product mostly falls back."]}}]}, "SiO₂": {"whole_molecule": {"held_by": "1 hydrogen bond between its N and the face's H", "shortest_distances_Å": {"its N to the face's H": 1.61}, "its_most_stretched_bond": "Si–N, by 3%", "bader_charge_of_the_bound_molecule_e": 0.12, "binding_energy_eV": {"r²SCAN+rVV10": -1.08, "rev-vdW-DF2": -1.06, "optB88-vdW": -1.3, "HSE06-D3(BJ)": -1.18, "ωB97M-V": -1.06, "spread": "0.24 eV (22%)"}, "vibrations": "calculated", "desorption": {"log10_prefactor_per_second_at_400_C": 18.2, "log10_rate_constant_per_second": {"r²SCAN+rVV10": [8.8, 10.9, 12.2], "rev-vdW-DF2": [9.0, 11.1, 12.4], "optB88-vdW": [6.7, 9.3, 10.9], "HSE06-D3(BJ)": [7.9, 10.2, 11.7], "ωB97M-V": [9.1, 11.1, 12.4], "spread": [2.4, 1.8, 1.5]}}}, "fastest_reaction_by_r²SCAN+rVV10_at_400_C": {"equation": "O–H* + SiMe₃(NMe₂) → O–SiMe₃* + HNMe₂", "doubts": ["Some of these results are doubtful; see the notes after them."], "sort": "exchange of its NMe₂ with the face's O–H", "lengths_at_its_top_Å": {"O–H, parting": 2.16, "H–N, forming": 1.02, "Si–O, forming": 1.93}, "reaction_energy_with_the_by_product_in_the_gas_eV": {"r²SCAN+rVV10": -0.99, "rev-vdW-DF2": -0.92, "optB88-vdW": -1.02, "HSE06-D3(BJ)": -1.01, "ωB97M-V": -1.0, "spread": "0.10 eV (10%)"}, "desorption_barrier_of_the_by_product_eV": {"r²SCAN+rVV10": 0.51, "rev-vdW-DF2": 0.47, "optB88-vdW": 0.66, "HSE06-D3(BJ)": 0.54, "ωB97M-V": 0.54, "spread": "0.19 eV (37%)"}, "vibrations": "calculated", "log10_prefactor_per_second_at_400_C": 12.1, "notes_on_the_results": {"doubts": ["An approximate top stands in for its transition state, so its rate is rough.", "Its top is a saddle that a separate search of ours found, and wasn't converged again here."]}}}}, "inhibitor_layers": {"TiN(100)": {"form": "a layer of SiC₅H₁₄N from SiMe₃(NMe₂), held by C–Ti and N–Ti bonds (SiMe₃(NMe₂) → SiC₅H₁₄N* + ½ H₂)", "doubts": ["Some of these results are doubtful; see the notes after them."], "molecules_in_the_cell": 4, "molecules_per_nm2": 2.2, "height_Å": 5.5, "bonds_to_the_face": {"C–Ti": {"for_each_molecule": 1.0, "mean_Å": 2.22}, "N–Ti": {"for_each_molecule": 1.0, "mean_Å": 2.41}}, "share_of_the_face_hidden_from_above": 0.92, "widest_opening_from_above_Å": 1.5, "widest_opening_with_one_missing_Å": 5.3, "energy_of_adding_the_first_eV": {"r²SCAN+rVV10": -0.99, "rev-vdW-DF2": -0.67, "optB88-vdW": -0.88, "spread": "0.32 eV (32%)"}, "notes_on_the_results": {"doubts": ["By r²SCAN+rVV10 this form wouldn't be taken up in 100 s at 100 Pa and then stay for a second, between 100 and 300 °C, so the layer may not form.", "The program warned of the cell with 1 molecule (density in vacuum).", "The program warned of the cell with 2 molecules (density in vacuum).", "The program warned of the cell with 3 molecules (density in vacuum).", "The program warned of the cell with 4 molecules (density in vacuum).", "The program warned of the cell with 5 molecules (density in vacuum).", "The program warned of the layer with a hole (density in vacuum)."]}}, "SiO₂": {"form": "a layer of SiC₃H₉ from SiMe₃(NMe₂), held by Si–O bonds, in place of some of the face's H (SiMe₃(NMe₂) + H* → SiC₃H₉* + C₂H₇N)", "molecules_in_the_cell": 4, "molecules_per_nm2": 2.8, "height_Å": 3.1, "bonds_to_the_face": {"Si–O": {"for_each_molecule": 1.0, "mean_Å": 1.67}}, "share_of_the_face_hidden_from_above": 0.79, "widest_opening_from_above_Å": 3.2, "widest_opening_with_one_missing_Å": 5.1, "face's_protons_left_in_the_cell": {"O–H": 2}, "energy_of_adding_the_first_eV": {"r²SCAN+rVV10": -1.06, "rev-vdW-DF2": -0.97, "optB88-vdW": -1.11, "HSE06-D3(BJ)": -1.12, "ωB97M-V": -1.06, "spread": "0.15 eV (14%)"}, "loss_by_heat": {"equation": "C₃H₉OSi* + H* → C₃H₁₀OSi", "doubts": ["Some of these results are doubtful; see the notes after them."], "reaction_energy_with_the_by_product_in_the_gas_eV": {"r²SCAN+rVV10": 2.16, "rev-vdW-DF2": 1.95, "optB88-vdW": 2.21, "HSE06-D3(BJ)": 2.31, "ωB97M-V": 2.17, "spread": "0.36 eV (17%)"}, "vibrations": "calculated and estimated", "log10_rate_per_molecule_per_second": {"r²SCAN+rVV10": [-1.4, 2.0, 4.1], "rev-vdW-DF2": [-0.4, 2.7, 4.7], "optB88-vdW": [-1.5, 2.2, 4.3], "HSE06-D3(BJ)": [-2.5, 1.3, 3.5], "ωB97M-V": [-1.7, 1.8, 3.9], "spread": [2.1, 1.4, 1.2]}, "notes_on_the_results": {"doubts": ["Its top has no imaginary vibration among the atoms that were moved, so it's very flat, or needs more of the face to move.", "A path with a saddle 0.28 eV lower was passed over, for its poorer product or its other stages.", "The step C₃H₉OSi* + H* → C₃H₁₀OSi uses up a cell's 2 remaining acidic H, so by itself it can take at most 2 of its 4 molecules, and only thins the layer.", "The layer is crowded, in that its weakest molecule gains 0.4 eV less than a lone one in r²SCAN+rVV10. Any one molecule's loss can relieve that, so a fast loss may only thin the layer."]}}, "loss_by_H₂": {"equation": "C₃H₉Si* + H₂ → C₃H₁₀Si + H*", "doubts": ["Some of these results are doubtful; see the notes after them."], "reaction_energy_with_the_by_product_in_the_gas_eV": {"rev-vdW-DF2": 1.13, "optB88-vdW": 1.4, "HSE06-D3(BJ)": 1.21, "ωB97M-V": 1.29}, "vibrations": "calculated", "log10_rate_per_molecule_per_second": {"rev-vdW-DF2": [-19.4, -14.2, -10.9], "optB88-vdW": [-20.0, -14.7, -11.3], "HSE06-D3(BJ)": [-14.7, -11.3], "ωB97M-V": [-21.4, -15.8, -12.2]}, "notes_on_the_results": {"doubts": ["The layer is crowded, in that its weakest molecule gains 0.4 eV less than a lone one in r²SCAN+rVV10. Any one molecule's loss can relieve that, so a fast loss may only thin the layer."]}}}}, "precursor_on_a_full_layer": {"TiN(100)": "It wasn't calculated, since this layer isn't shown to stay at any of these temperatures, by any of the methods.", "SiO₂": {"note": "These take the layer as given, though r²SCAN+rVV10 doesn't show it to stay at 400 or 550 °C.", "not_searched": ["The clean face's reaction WCl₅ → WCl₄* + Cl* wasn't searched here."], "whole_molecule": {"held_by": "no bond or hydrogen bond, going by distances", "shortest_distances_Å": {"its Cl to an inhibitor's H": 2.74}, "height_of_its_W_above_the_undisturbed_layer's_highest_heavy_atom_Å": 1.0, "bader_charge_of_the_bound_molecule_e": 0.0, "binding_energy_eV": {"r²SCAN+rVV10": -0.57, "rev-vdW-DF2": -0.45, "optB88-vdW": -0.73, "HSE06-D3(BJ)": -0.72, "spread": "0.28 eV (49%)"}, "vibrations": "estimated", "desorption": {"log10_rate_constant_per_second": {"r²SCAN+rVV10": [12.5, "at once", "at once"], "rev-vdW-DF2": ["at once", "at once", "at once"], "optB88-vdW": [11.0, 12.3, 13.1], "HSE06-D3(BJ)": [11.1, 12.4, 13.2]}}}, "fastest_reaction_by_r²SCAN+rVV10_at_400_C": {"equation": "O–[C₃H₉Si]* + WCl₅ → O–WCl₄* + [C₃H₉Si]Cl, where the inhibitor's group is in square brackets", "sort": "an attack across the Si–O bond that anchors the inhibitor", "lengths_at_its_top_Å": {"Si–O, parting": 2.41, "Si–Cl, forming": 2.76, "W–O, forming": 2.02}, "reaction_energy_with_the_by_product_in_the_gas_eV": {"r²SCAN+rVV10": 0.03, "rev-vdW-DF2": 0.08, "optB88-vdW": 0.11, "HSE06-D3(BJ)": -0.08, "spread": "0.19 eV"}, "desorption_barrier_of_the_by_product_eV": "The products lie under 0.1 eV higher apart than where the path ended, which may be a strained state.", "vibrations": "estimated", "log10_prefactor_per_second_at_400_C": 12.6}, "other_reactions": [{"equation": "O–H* + WCl₅ → O–WCl₄* + HCl", "r²SCAN+rVV10": {"reaction_energy_with_the_by_product_in_the_gas_eV": 0.31}}]}}, "precursor_on_a_layer_with_one_molecule_missing": {"TiN(100)": "It wasn't calculated, since this layer isn't shown to stay at any of these temperatures, by any of the methods.", "SiO₂": {"note": "These take the layer as given, though r²SCAN+rVV10 doesn't show it to stay at 400 or 550 °C.", "not_searched": ["The clean face's reaction WCl₅ → WCl₄* + Cl* wasn't searched here."], "whole_molecule": {"held_by": "bonding of its W to the face's O and hydrogen bonding of its Cl to the face's H", "shortest_distances_Å": {"its Cl to the face's H": 2.59, "its W to the face's O": 2.2}, "height_of_its_W_above_the_undisturbed_layer's_highest_heavy_atom_Å": -0.5, "bader_charge_of_the_bound_molecule_e": -0.09, "binding_energy_eV": {"r²SCAN+rVV10": -0.86, "rev-vdW-DF2": -0.65, "optB88-vdW": -0.94, "HSE06-D3(BJ)": -0.98, "spread": "0.33 eV (38%)"}, "vibrations": "estimated", "desorption": {"log10_prefactor_per_second_at_400_C": 17.3, "log10_rate_constant_per_second": {"r²SCAN+rVV10": [9.6, 11.4, 12.4], "rev-vdW-DF2": [11.7, 12.9, "at once"], "optB88-vdW": [8.9, 10.8, 12.0], "HSE06-D3(BJ)": [8.5, 10.5, 11.7], "spread": [3.2, 2.4, null]}}}, "other_reactions": [{"equation": "O–[C₃H₉Si]* + WCl₅ → O–WCl₄* + [C₃H₉Si]Cl, where the inhibitor's group is in square brackets", "doubts": ["Some of these results are doubtful; see the notes after them."], "r²SCAN+rVV10": {"reaction_energy_with_the_by_product_in_the_gas_eV": -0.17}, "notes_on_the_results": {"doubts": ["Its saddle wasn't followed down to the reactants and the products."]}}]}}, "comparison": {"about": "These are calculated steps on ideal slabs, and no forecast of whether or where a film grows, even where the methods agree. A rule that we built on such steps called 22 of 50 published cases of selective deposition rightly (44%), where always saying “no selectivity” gets 25. What follows comes from the same states as the rates above. The precursor's uptake is how often an empty site gains it for at least a second. Where the bound molecule stays that long, every collision is assumed to count, less any that a calculated saddle before that state turns back. Otherwise it's the collisions times the chance of its likeliest reaction that leaves its central atom there. It has a range where a product can fall back or carry that atom off, or where the whole molecule, if it ignored its neighbours, would fill most sites but leaves within a second, as the further step that uses that state up takes a second or no time. Where r²SCAN+rVV10 has a by-product leave within that second, its calculated exit is the further step, and gives no range. By our own criterion the inhibitor stays where a lone molecule takes the layer's form within 100 s at 100 Pa, and then can't return to the gas within a second. A form that loses an H to a metal, or an acidic one to a bare metallic nitride's N or a metal's adsorbed O (whose hop to the metal is assumed), stays instead unless it's over 0.2 eV uphill in free energy, with that H adsorbed or gone as H₂ at 0.1 Pa, and always where we lack the H's energy. The layer is then taken to be complete, unless heat removes one of its molecules, or takes one over the top of a scission on a metal (other than a β hydrogen's), within a second, which may only thin it, and the precursor then has no rate. Nor has it where a form that wouldn't last crosses such a top, or loses one of two fragments other than H, sooner than it returns to the gas. Otherwise, where no form stays the surface is taken to be clean, though a few molecules may still break there, and where only another form does, whose layer wasn't calculated, the precursor has no rate. A layer is full by our own cut-off on what a further molecule gains, and a missing molecule's site is as it was before the inhibitor came. Further bonds, cross-links and reactions of a molecule's leftover ligands are left out, and only a few sorts of loss were searched. A form that has given off a by-product is assumed not to return, though on a hydroxylated oxide it might, by taking a neighbouring OH's proton.", "the_inhibitor's_fate": {"TiN(100)": {"r²SCAN+rVV10": ["reacts too slowly to stay", "reacts too slowly to stay", "reacts too slowly to stay"], "rev-vdW-DF2": ["reacts too slowly to stay", "doesn't stay", "doesn't stay"], "optB88-vdW": ["reacts too slowly to stay", "reacts too slowly to stay", "doesn't stay"]}, "SiO₂": {"r²SCAN+rVV10": ["stays", "is thinned by heat", "is thinned by heat"], "rev-vdW-DF2": ["stays", "is thinned by heat", "is thinned by heat"], "optB88-vdW": ["stays", "is thinned by heat", "is thinned by heat"], "HSE06-D3(BJ)": ["stays", "is thinned by heat", "is thinned by heat"], "ωB97M-V": ["stays", "is thinned by heat", "is thinned by heat"]}}, "log10_of_the_precursor's_uptake_on_TiN(100)_over_that_on_SiO₂": {"without the inhibitor": {"r²SCAN+rVV10": [0.1, 0.7, 1.2], "rev-vdW-DF2": [1.3, 2.0, 2.3], "optB88-vdW": [0.1, 0.7, 1.2], "spread": [1.2, 1.3, 1.1]}}, "at_400_C": {"the inhibitor": "By r²SCAN+rVV10, on TiN(100) the inhibitor reacts too slowly to stay, and on SiO₂ it is thinned by heat. On TiN(100) the inhibitor would react in about 10^3.9 s, so a longer dose or a slightly lower barrier would leave some of it. On SiO₂ the inhibitor's own barrier is rough, as its top is no saddle. On SiO₂ heat removes a better-held molecule of the layer in very roughly 10^-2 s (C₃H₉OSi* + H* → C₃H₁₀OSi, +2.2 eV), but that uses up the acidic H, and so only thins it. What that leaves can differ from the calculated gap.", "without the inhibitor": "By r²SCAN+rVV10, on TiN(100) the precursor binds by 5.8 eV and stays, and is assumed to be taken up at every collision, which is an upper limit, as any barrier on its way in is left out. On SiO₂ the precursor is taken up by reacting (O–H* + WCl₅ → O–WCl₄* + HCl), at about 10^3 s⁻¹. Its calculated uptake is within tenfold on the two by r²SCAN+rVV10 and optB88-vdW, but at least tenfold faster on TiN(100) by rev-vdW-DF2. It's over 1 s⁻¹ on both by all 3 methods."}}}